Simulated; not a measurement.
{"formula": "MgTiRuIr", "space_group": "F-43m", "property": "Mössbauer parameters", "of": {"nucleus": "193Ir"}, "method": {"name": "r²SCAN", "program": "dft", "known_error": "In our tests its isomer shifts missed 7 measured ones by 0.12 mm/s on average, of a range of 2.5, but none was in an alloy."}, "notes": ["The parameters are for atoms at rest. They are calculated with harder PAW data than usual. Velocities are for the γ ray of 73 keV.", "The isomer shift is against Ir metal, from the density at the nucleus by a straight line that is fitted to the measured shifts of 7 sites. So few sites make the known error itself unsure, and five of them are complex ions, which we calculated in salts of our own choice.", "The values leave out spin–orbit coupling."], "structure": {"cell": {"a": 6.148}, "sites": [["Mg", "4a", 0, 0, 0], ["Ti", "4b", 0.5, 0.5, 0.5], ["Ru", "4c", 0.25, 0.25, 0.25], ["Ir", "4d", 0.75, 0.75, 0.75]], "relaxed_in": "r²SCAN", "starting_structure": "a calculated one from the Alexandria database"}, "values": {"sites": {"Ir": {"isomer_shift_mm_per_s": 0.91, "quadrupole_splitting_mm_per_s": 0}}}, "ground_state": {"method": "r²SCAN", "program": "dft", "energy_above_hull_meV_per_atom": 45, "magnetic_order": "none"}, "notes_on_the_results": {"notes": ["By Löwdin's projections, Ir's d orbitals hold 8.25 electrons. These counts move charge from anions to cations, so they compare only between sites with like neighbours, and to about 0.03 electron."]}, "run_times": {"this_property": ["r²SCAN single point with electric field gradients, 2 runs (4 atoms, 800 eV cutoff): 35 s (19×19×19 k-mesh) and 58 s (26×26×26 k-mesh) on 4 vCPUs (AMD EPYC).", "r²SCAN single point (4 atoms, 15×15×15 k-mesh): 12 s on 4 vCPUs (AMD EPYC).", "Together these used 7.0 vCPU-minutes."]}}